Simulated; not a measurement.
{"formula": "OsOF4", "space_group": "P2_12_12_1", "property": "Mössbauer parameters", "of": {"nucleus": "189Os"}, "method": {"name": "r²SCAN+rVV10", "program": "dft", "known_error": "These runs use's own PAW data, which differ from the ground state's."}, "notes": ["The parameters are for atoms at rest. Velocities are for the γ ray of 36.2 keV. The coupling is eQVzz, for the ground level's tabulated quadrupole moment Q of +860 mb (Stone, IAEA, INDC(NDS)-0833, 2021). A site's number counts its element's sites in the structure's order.", "The isomer shift is against a source of ¹⁸⁹Ir, from the density at the nucleus by a straight line that is fitted to the measured shifts of 5 sites. So few sites, none of them in an alloy, make the known error itself unsure, and three of them are complex ions, which we calculated in salts of our own choice. We haven't compared this nucleus's calculated couplings with measured ones.", "Spin–orbit coupling is left out, which can move the gradients at and beside Os. In our tests it moved some heavy elements' by next to nothing, and Bi's in Bi₂Se₃ by over half.", "Where the asymmetry is near 1, the signs and Vzz's axis say little.", "The remaining notes are on the crystal's structure and ground state.", "A real form can lie above another if it is made at high pressure or temperature. DFT can also misrank two forms, as r²SCAN puts rutile above anatase, and hcp Co above bcc."], "caution": "The crystal's structure or ground state is in some doubt; see the notes after the results.", "values": {"sites": {"Os1": {"isomer_shift_mm_per_s": -0.48, "quadrupole_coupling_mm_per_s": -8.28, "Vzz_1e21_V_per_m2": -11.6, "asymmetry": 0.65, "Vzz_axis": "at 67° to its shortest bond (to O)"}, "Os2": {"isomer_shift_mm_per_s": -0.4, "quadrupole_coupling_mm_per_s": 9.36, "Vzz_1e21_V_per_m2": 13.1, "asymmetry": 0.97}}, "mean_isomer_shift_mm_per_s": -0.44}, "structure": {"cell": {"a": 5.401, "b": 9.471, "c": 12.445}, "sites": [["Os", "4a", 0.114, 0.2318, 0.2942], ["Os", "4a", 0.1497, 0.4828, 0.988], ["O", "4a", 0.0792, 0.5735, 0.5297], ["O", "4a", 0.1445, 0.819, 0.2282], ["F", "4a", 0.0657, 0.8436, 0.464], ["F", "4a", 0.1094, 0.1022, 0.5488], ["F", "4a", 0.0909, 0.5749, 0.1356], ["F", "4a", 0.1288, 0.1124, 0.1756], ["F", "4a", 0.1365, 0.4021, 0.8519], ["F", "4a", 0.1551, 0.3437, 0.4327], ["F", "4a", 0.1296, 0.869, 0.8573], ["F", "4a", 0.1556, 0.651, 0.7291]], "relaxed_in": "r²SCAN+rVV10", "starting_structure": "a calculated one from the Materials Project"}, "ground_state": {"method": "r²SCAN+rVV10", "program": "dft", "energy_above_hull_meV_per_atom": 60, "magnetic_order": "none"}, "notes_on_the_results": {"notes": ["At Os2 the asymmetry is so near 1 that the quadrupole coupling and Vzz have no sign.", "By Löwdin's projections in the DFT code, Os1's d orbitals hold 5.44 electrons, and dxy + dx²−y² − (dxz + dyz)/2 − dz² is −0.27, with z along the axis of Vzz; Os2's d orbitals hold 5.45 electrons, and dxy + dx²−y² − (dxz + dyz)/2 − dz² is −0.26, with z along the axis of Vzz. These counts move charge from anions to cations, so they compare only between sites with like neighbours, and to about 0.03 electron. A positive imbalance makes Vzz more positive, but uneven p orbitals, which aren't counted, often outweigh it.", "The remaining notes are on the crystal's structure and ground state.", "The crystal lies 60 meV per atom above another structure of this formula, one built by analogy with a form of WOF₄, in space group C2/m.", "At its size, the gap in r²SCAN+rVV10 is typically 20 to 40% too narrow, by our tests, and can be under half the real one."]}, "run_times": {"this_property": ["r²SCAN+rVV10 single point with electric field gradients (48 atoms, 60 k-points): 2.4 min on 4 vCPUs (Intel Xeon).", "r²SCAN+rVV10 single point (48 atoms, 60 k-points): 54 s on 16 vCPUs (AMD EPYC).", "Together these used 24 vCPU-minutes."]}}